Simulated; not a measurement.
{"formula": "Ca2PtAu3Ga4", "space_group": "P-4m2", "property": "orbital make-up of the electronic states", "method": {"name": "r²SCAN, with Löwdin's projections of the states", "program": "our DFT code", "known_error": "In our tests on 61 crystals, our DFT code and VASP agreed within 0.05 eV on a centre and 1 point on a share nine times in ten, but another choice of orbitals often changes a share by 10 to 60% of itself, and typically moves a centre by 0.1 eV, or by 0.3 for an early metal's d and 0.7 for a metal's p."}, "notes": ["Our DFT code projects the states on free atoms' orbitals, made orthogonal by Löwdin's method, and our own script averages over energy, so counts and shares are approximate.", "A shell's centre is the mean energy of the middle 80% of its filled states, over all its element's atoms, and its marks are the means around their 10% and 90% points. Its count includes its share of the bonds, so a formally empty shell has one too.", "Energies are from the Fermi level, and states are counted down to −12 eV, or −17 for Ga 4s and Ga 4p. A shell may have gaps between its marks, so its centre is a mean and needn't be a level. Weight in a distant band can pull a mark far out, and the centre too.", "Densities of states are of both spins, and are converged to about 5%, except beside narrow peaks and in dips. Those at the Fermi level are averaged over about 0.1 eV, so beside a steep edge they take in its tail.", "The rest of the states lies in shells that aren't named, such as most elements' outer s, or in no orbital, as between the atoms. Most metals' empty p shells aren't projected on, so their neighbours' counts and shares take in part of that weight.", "The empty d shell of Ca is projected on for the shares, and not for the counts.", "The d shell of Ca is wide enough to take in part of the neighbours' states, so its weight at the Fermi level can be too high.", "These states are calculated without spin–orbit coupling, which would split Au 5d and Pt 5d."], "values": {"filled_shells": {"Pt 5d": {"electrons_per_atom": 9.1, "centre_eV": -3.39, "lower_mark_eV": -5.3, "upper_mark_eV": -1.8}, "Au 5d": {"electrons_per_atom": 9.6, "centre_eV": -5.33, "lower_mark_eV": -6.4, "upper_mark_eV": -3.9}, "Ga 4s": {"electrons_per_atom": 1.4, "centre_eV": -6.61, "lower_mark_eV": -9.4, "upper_mark_eV": -1.6}, "Ga 4p": {"electrons_per_atom": 2.5, "centre_eV": -3.32, "lower_mark_eV": -7.1, "upper_mark_eV": -0.4}}, "states_at_the_fermi_level_per_eV_per_atom": 0.38, "mean_states_per_eV_per_atom_in_ranges_from_the_fermi_level": {"−1.5 to 0 eV": 0.39, "−0.3 to 0 eV": 0.41, "0 to 0.3 eV": 0.38, "0 to 1.5 eV": 0.36}, "shares_at_the_fermi_level_percent": {"Ga 4p": 48, "Ca 3d": 19, "Pt 5d": 9, "Au 5d": 8, "Ga 4s": 5, "the rest": 11}, "states_at_the_fermi_level_per_eV_per_atom_of_its_element": {"Ca 3d": 0.36, "Pt 5d": 0.34, "Au 5d": 0.1, "Ga 4s": 0.047, "Ga 4p": 0.46}}, "structure": {"cell": {"a": 4.281, "c": 10.806}, "sites": [["Ca", "2g", 0, 0.5, 0.2468], ["Pt", "1a", 0, 0, 0], ["Au", "1b", 0.5, 0.5, 0], ["Au", "2g", 0, 0.5, 0.6396], ["Ga", "1c", 0.5, 0.5, 0.5], ["Ga", "1d", 0, 0, 0.5], ["Ga", "2g", 0, 0.5, 0.8725]], "relaxed_in": "r²SCAN", "starting_structure": "a calculated one from the Alexandria database"}, "ground_state": {"method": "r²SCAN", "program": "our DFT code", "energy_above_hull_meV_per_atom": 21, "magnetic_order": "none"}, "notes_on_the_results": {"notes": ["Within 1.5 eV of the Fermi level the density of states, per eV and atom and averaged over about 0.1 eV, is highest (0.49) at −0.50 eV. Within 1.5 eV of the Fermi level it is lowest (0.29) at +1.45 eV."]}, "run_times": {"this_property": ["Our DFT code, r²SCAN single point with density of states, 2 runs (10 atoms, 256 k-points, 1,350-point k-mesh for the density of states): 32 to 41 s each on 16 vCPUs (AMD EPYC).", "Of these, the runs added for the analysis of the shells (methods run: r²SCAN) used 8.5 vCPU-minutes.", "Of these, the runs added for the analysis of the Fermi level (methods run: r²SCAN) used 11 vCPU-minutes.", "A calculation may also rest on runs that weren't added for it."]}}